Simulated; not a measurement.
{"reaction": "ZnF(OH) → ZnF + OH", "what": "Loss of OH from fluoro(hydroxo)zinc as a radical, in the gas", "ligands": {"OH": "hydroxo"}, "about": "Each species is calculated as one uncharged molecule in vacuum, in its lowest form found, whatever its form in a real solid, liquid or vapour. Molecules are chosen to fill series, and some have never been made.", "series": ["Loss of X from ZnFX as a radical, in the gas", "Loss of OH from Zn(OH)Z as a radical, in the gas"], "method": {"program": "The DFT code, in Gaussian basis sets, with all electrons and scalar relativity (X2C).", "structures": "Shapes, conformers and spins were searched with the learned potential OrbMol-v2. The lowest few of each spin were then relaxed in PBE0-D3(BJ), which also gave the harmonic vibrations. That used x2c-TZVPPall on C and H, and the energies' basis on other atoms.", "energies": "Single points on those structures, each with a search for lower electronic states, in x2c-TZVPPall (quadruple zeta from K on) with added diffuse functions, and with no counterpoise correction. Open shells are unrestricted, and so is a singlet where that lowers it. Each species has the spin that is lowest in ωB97M-V, which is the main method. ωB97M(2) is a double hybrid.", "CCSD(T)": "On restricted Hartree–Fock orbitals, in x2c-TZVPPall, plus MP2's change on going to x2c-QZVPPall with added diffuse functions. Hf to Hg instead have cc-pwCVTZ-PP and cc-pwCVQZ-PP, with core potentials. The valence is correlated, with any shells just under it, and the rest is frozen. It isn't extrapolated to a complete basis.", "thermal_terms": "An ideal gas at 1 bar, of rigid rotors with PBE0-D3(BJ)'s unscaled harmonic vibrations. The entropy of modes under about 100 cm⁻¹ is damped by Grimme's formula. Only one conformer counts, so entropies and free energies of floppy molecules are rough. All the methods share these terms, and the spin–orbit shift.", "charges_and_bond_orders": "Intrinsic charges and spin populations come from the DFT code's own form of intrinsic atomic orbitals, and bond orders are Wiberg–Mayer indices in similar orbitals.", "spin_orbit_coupling": "Only degenerate radicals' first-order lowering is counted, from their PBE0 orbitals, or for a free atom from the DFT code's built-in PBE atom."}, "check_against_measurements": "This reaction counts as unchecked, as the check had too few cases like it. On 36 measured main-group bond enthalpies (nearly all to H, halogens or alkyls, and none of them to Ga or In), ωB97M-V is off by a mean of 10 kJ/mol (3.1%), and passes the marks that were set beforehand.", "check_of_the_search": "Of 139 random reactions that were searched again, with 2.5 times the effort and other random starts, 0 of 263 species and 2 of 32 saddles came out over 4 kJ/mol lower. The largest fall in a barrier was 41 kJ/mol (13%). The reaction enthalpies moved by a mean of 0.1 kJ/mol (0.04%). That leaves out 1 whose repeat hadn't ended.", "products_less_reactants": {"enthalpy_at_298_K_kJ_per_mol": {"ωB97M-V": 402.6, "PBE0-D3(BJ)": 388.3, "r²SCAN-D4": 393.4, "ωB97M(2)": 407.4, "CCSD(T)": 414.2}, "agreement": "The 5 values agree on its sign. They span 26 kJ/mol, or 6% of ωB97M-V's.", "its_parts_kJ_per_mol": {"ωB97M-V electronic energy": 411.6, "spin–orbit shift": -0.8, "PBE0-D3(BJ) zero-point energy": -12.6, "heating to 298 K": 4.4}, "PBE0-D3(BJ)_entropy_at_298_K_J_per_mol_K": 140, "ωB97M-V_Gibbs_energy_at_1_bar_kJ_per_mol": {"298 K": 361, "500 K": 332, "700 K": 304}, "D3(BJ)_dispersion's_part_of_PBE0's_value_kJ_per_mol": 1.8}, "the_broken_bond_in_PBE0-D3(BJ)": {"ligand": "OH", "distances_Å": {"Zn–O": 1.748}, "bond_order": 0.54, "relaxed_force_constant_N_per_m": 386, "ligand's_intrinsic_charge_e": -0.7, "ligand's_Bader_charge_e": -0.59, "electronic_energy_to_part_the_unrelaxed_fragments_kJ_per_mol": 400, "their_relaxation_afterwards_kJ_per_mol": {"the rest": -3, "the ligand": 0}}, "ceilings_on_the_rate": {"method": "A rough ceiling, as no path was searched: the equilibrium constant, times the rate at which the two products would rejoin if every collision of hard spheres 5 Å across did so, and at most kT/h. A barrier to rejoining, a change of spin or the need to line up makes the real rate lower, perhaps by powers of ten. It's the forward rate alone, in the high-pressure limit, so a small molecule at a reactor's pressure can be far slower, and a surface far faster. The rates aren't checked against measurements, and an error of 10 kJ/mol changes one 8-fold at 300 °C. The methods share their entropies, whose error can be tenfold too, and isn't in the spread.", "200 °C": {"log10_of_the_rate_per_s": {"ωB97M-V": -27.1, "PBE0-D3(BJ)": -25.5, "r²SCAN-D4": -26.1, "ωB97M(2)": -27.6, "CCSD(T)": -28.4}, "spread_across_methods_in_powers_of_ten": 2.9, "in_ωB97M-V": {"set_by": "the products' parting", "ΔH_kJ_per_mol": 403, "log10_of_the_prefactor_of_exp(−ΔH/RT)_per_s": 17.4}}, "300 °C": {"log10_of_the_rate_per_s": {"ωB97M-V": -19.4, "PBE0-D3(BJ)": -18.1, "r²SCAN-D4": -18.5, "ωB97M(2)": -19.8, "CCSD(T)": -20.4}, "spread_across_methods_in_powers_of_ten": 2.4, "in_ωB97M-V": {"set_by": "the products' parting", "ΔH_kJ_per_mol": 403, "log10_of_the_prefactor_of_exp(−ΔH/RT)_per_s": 17.3}}, "400 °C": {"log10_of_the_rate_per_s": {"ωB97M-V": -13.9, "PBE0-D3(BJ)": -12.8, "r²SCAN-D4": -13.2, "ωB97M(2)": -14.3, "CCSD(T)": -14.8}, "spread_across_methods_in_powers_of_ten": 2.0, "in_ωB97M-V": {"set_by": "the products' parting", "ΔH_kJ_per_mol": 402, "log10_of_the_prefactor_of_exp(−ΔH/RT)_per_s": 17.3}}}, "species": [{"species": "ZnF(OH)", "name": "fluoro(hydroxo)zinc", "formula": "HFOZn", "spin": "singlet", "starts_relaxed": {"by the learned potential": 24, "by DFT, until clearly higher": 3}, "in_PBE0-D3(BJ)": {"bonds_to_the_centre": [{"ligand": "F", "count": 1, "distances_Å": {"Zn–F": 1.725}, "bond_order": 0.38, "relaxed_force_constant_N_per_m": 419, "ligand's_intrinsic_charge_e": -0.78}, {"ligand": "OH", "count": 1, "distances_Å": {"Zn–O": 1.748}, "bond_order": 0.54, "relaxed_force_constant_N_per_m": 386, "ligand's_intrinsic_charge_e": -0.7}], "angles_degrees": {"F–Zn–O": [176]}, "centre's_charge_e": {"intrinsic": 1.48, "Bader": 1.29}, "dipole_moment_D": 1.91, "highest_filled_level_eV": -8.88, "orbital_gap_eV": 7.34, "zero_point_energy_kJ_per_mol": 38.8, "entropy_at_298_K_J_per_mol_K": 276, "strongest_harmonic_infrared_bands_[cm⁻¹,km/mol]": [[172, 39], [620, 1], [778, 149], [824, 38], [3917, 65]], "atoms_Å": "Zn 0.000 0.000 0.000; F -0.581 -0.380 -1.579; O 0.677 0.305 1.583; H 0.205 0.961 2.097"}}, {"species": "ZnF", "name": "zinc monofluoride", "formula": "FZn", "spin": "doublet", "⟨S²⟩_in_ωB97M-V": 0.752, "starts_relaxed": {"by the learned potential": 8, "by DFT, until clearly higher": 1}, "in_PBE0-D3(BJ)": {"bonds_to_the_centre": [{"ligand": "F", "count": 1, "distances_Å": {"Zn–F": 1.776}, "bond_order": 0.37, "relaxed_force_constant_N_per_m": 321, "ligand's_intrinsic_charge_e": -0.84}], "centre's_charge_e": {"intrinsic": 0.84, "Bader": 0.71}, "centre's_intrinsic_spin_population": 0.84, "dipole_moment_D": 2.98, "highest_filled_level_eV": -6.91, "orbital_gap_eV": 3.27, "zero_point_energy_kJ_per_mol": 3.6, "entropy_at_298_K_J_per_mol_K": 233, "strongest_harmonic_infrared_bands_[cm⁻¹,km/mol]": [[608, 75]], "atoms_Å": "Zn 0.000 0.000 0.000; F -0.025 0.589 1.675"}}, {"species": "OH", "name": "hydroxyl radical", "formula": "HO", "smiles": "[OH]", "spin": "doublet", "⟨S²⟩_in_ωB97M-V": 0.753}], "run_times": ["search over shapes, conformers and spins, with the learned potential OrbMol-v2, 3 runs (2 to 4 atoms): 9 to 16 s each on 4 vCPUs (AMD EPYC, Intel Xeon).", "PBE0-D3(BJ) relaxations and vibrations, in the DFT code, 3 runs (2 to 4 atoms): 5 to 63 s each on 4 vCPUs (AMD EPYC).", "single points in four functionals, with PBE0's charges and bond orders, in the DFT code, 3 runs (2 to 4 atoms): 8 to 32 s each on 4 vCPUs (AMD EPYC).", "CCSD(T) in a triple-zeta basis, and MP2 in a quadruple-zeta one, in the DFT code, 3 runs (2 to 4 atoms): 3 to 15 s each on 4 vCPUs (AMD EPYC).", "PBE0-D3(BJ) single points of the two unrelaxed fragments, in the DFT code (2 atoms): 7 s on 4 vCPUs (AMD EPYC)."]}